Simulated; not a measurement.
{"formula": "WOCl4", "space_group": "I4", "property": "the electronic and static permittivities, Born charges and optical vibrations at Γ", "method": {"name": "the dielectric response, starting from the crystal as relaxed in BLYP", "program": "our DFT code", "run_in": "BLYP", "as_run": ["Our DFT code calculated the response to a field and the vibrations at Γ by perturbation theory in BLYP, for the relaxed crystal."], "by_quantity": ["birefringence: BLYP, of the electrons alone, at long wavelengths; in size", "refractive index: BLYP, of the electrons alone, at long wavelengths"], "in_general": "Perturbation theory gives the electronic permittivity and, except in most magnets, the Born charges. Where it can't take the ground state's functional, another stands in. Harmonic vibrations give the ions' part. Against measurements, r²SCAN's electronic permittivity was typically 5% off (HSE06's 2%), at worst 31% high or 66% low, and the top frequency 3%. Across 120 crystals, r²SCAN's static permittivity was typically 4% off below 20, and 21% above. Our DFT code gives the electrons' response and force constants. A repeat uses VASP. Our own scripts take slopes where runs give only forces or Berry phases, impose symmetry and sum rules, find the modes, and apply Gonze and Lee's formulas."}, "notes": ["Our DFT code calculated the response to a field and the vibrations at Γ by perturbation theory in BLYP, for the relaxed crystal."], "caution": "Some of these results are doubtful; see the notes after them.", "values": {"electronic_permittivity": 1.49, "static_permittivity": 1.6, "refractive_index": 1.219, "birefringence": 0.092, "lowest_optical_vibration_at_Γ_in_cm⁻¹": -1, "highest_vibration_at_Γ_without_the_longitudinal_shift_in_cm⁻¹": 829, "highest_vibration_at_Γ_with_the_longitudinal_shift_in_cm⁻¹": 866}, "structure": {"cell": {"a": 16.449, "c": 4.096}, "sites": [["W", "2a", 0, 0, 0], ["O", "2a", 0, 0, 0.424], ["Cl", "8c", 0.0066, 0.8602, 0.9163]], "relaxed_in": "BLYP", "starting_structure": "a measured one from the Crystallography Open Database"}, "notes_on_the_results": {"notes": ["Electronic permittivity ε∞, with the ions held: 1.41 in the plane of a and b and 1.64 along c, with a mean of 1.49. Well below the gap and above the vibrations, the mean gives a refractive index of 1.219, and the birefringence is 0.092, with the higher index for a field along c.", "Born charges in e, as means over directions: W +3.58 (principal values +2.81, +2.81 and +5.11), O −1.53 (principal values −4.05, −0.26 and −0.26), Cl −0.51 (principal values −1.07, −0.24 and −0.23). For a shift and a field along c they are +5.11, −4.05 and −0.27.", "Static permittivity, with the ions free and the cell held: 1.51 in the plane of a and b and 1.86 along c, with a mean of 1.63. Of the 0.14 that the ions add to the mean, 0.05 comes from the vibration at 829 cm⁻¹ (kinetic energy 93% O), 0.05 from that at 357 cm⁻¹ (75% Cl and 25% W) and 0.02 from that at 165 cm⁻¹ (60% Cl and 38% W). No mean frequency of the polar vibrations is given, since the lowest vibration came out imaginary.", "Optical vibrations at Γ, without the longitudinal shift, in cm⁻¹: 1i, 92, 109* (×2), 135* (×2), 165*, 200, 306, 323* (×2), 357* (×2), 366*, 829*. Those marked * are infrared-active. The lowest one's kinetic energy is 100% Cl, and the highest one's 93% O. With the field that a long polar wave brings, the highest frequency in any direction is 866 cm⁻¹.", "The lowest frequency is too near zero to tell whether the crystal would distort, since for such a vibration a real one under 21 cm⁻¹ can't be told from an imaginary one."], "on_the_method": {"caveats": ["No mean frequency of the polar vibrations is given, since the lowest vibration came out imaginary.", "The lowest frequency is too near zero to tell whether the crystal would distort, since for such a vibration a real one under 21 cm⁻¹ can't be told from an imaginary one.", "Its layers, chains or molecules are all but unbound in this functional, so its volume probably depends on where the relaxation stopped."]}}, "run_times": {"this_calculation": ["Our DFT code, BLYP DFPT Γ-point phonons, permittivity and Born charges with their ground state (6 atoms, 40 k-points, 40-point k-mesh for the density and further k-points of its own for the field's response, cell with vacuum): 20 s on 16 vCPUs (AMD EPYC)."]}}